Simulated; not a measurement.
{"formula": "HgO2", "space_group": "C2/m", "property": "refractive index and optical absorption", "method": {"name": "r²SCAN+rVV10 by independent particles, moved to HSE06's gap, without excitons, local fields, phonons or spin–orbit coupling", "program": "dft", "known_error": "In our tests on 54 crystals with direct gaps over 1.2 eV, it missed the refractive index measured below the gap by 3% on average, while Abbe numbers were about a quarter too high, and absorption near the edge was often only half the measured."}, "notes": ["Local fields would lower the index and the absorption most for light polarised perpendicular to its chains. If p, d or f levels of Hg form a band edge, spin–orbit coupling mixes them, which can brighten a weak or forbidden transition, though not one that parity forbids, and can shrink the spread between polarisations.", "Local fields, which are strong in an O–O pair, would lower the index most along its bond, and can halve the birefringence.", "The onsets share the error of HSE06's gap. In our tests on 150 semiconductors to which it gave 1 to 4 eV, HSE06 missed the measured gap by 0.3 eV on average, and was up to about 1 eV too narrow in ionic ones.", "Coordinates of k are in the reciprocal axes of the conventional cell.", "The remaining notes are on the crystal's structure and ground state.", "A real form can lie above another if it is made at high pressure or temperature. DFT can also misrank two forms, as r²SCAN puts rutile above anatase, and hcp Co above bcc."], "caution": "Some of these results are doubtful; see the notes after them.", "values": {"refractive_index_at_long_wavelengths": 2.19, "electronic_permittivity": 4.79, "refractive_index_at_589_nm": 2.31, "refractive_index_at_589_nm_by_polarisation": {"at 29° from c": 2.08, "along b": 2.16, "at 54° from a": 2.66}, "birefringence_at_long_wavelengths": 0.463, "birefringence_at_589_nm": 0.577, "abbe_number": null, "onset_of_direct_absorption_at_1_per_μm_eV": 2.79, "onset_above_band_gap_eV": 0.92, "onset_of_direct_absorption_at_10_per_μm_eV": 3.2, "direct_absorption_at_589_nm_per_μm": 0, "efficiency_of_an_ideal_solar_cell_0.5_μm_thick_by_direct_absorption_percent": 4.4}, "structure": {"cell": {"a": 4.685, "b": 4.915, "c": 4.093, "beta": 115.03}, "sites": [["Hg", "2a", 0, 0, 0], ["O", "4i", 0.4796, 0, 0.313]], "relaxed_in": "r²SCAN+rVV10", "starting_structure": "a measured one from the Crystallography Open Database"}, "ground_state": {"method": "r²SCAN+rVV10", "program": "dft", "energy_above_hull_meV_per_atom": 320, "magnetic_order": "none"}, "notes_on_the_results": {"notes": ["Every transition is moved up by 1.25 eV, which makes the least direct gap 2.79 eV, as in HSE06. The band gap in HSE06 is 1.87 eV, and without phonons nothing is absorbed between the two.", "The transition across r²SCAN+rVV10's least direct gap, at a point near k = (0.07, 0.16, −0.33), is weak: its Kane energy 2|p|²/m is 0.24 eV, as a mean over polarisations. No transition at that point up to 3.0 eV higher has a mean Kane energy of 1 eV.", "Some polarisation reaches 1 per μm at 2.79 eV, and at 3.34 eV all of them do, a spread of 0.56 eV. The first polarisation lies at 47° from c and the last at 21° from a, 89° apart.", "Up to 10 eV, the mean ε₂, smoothed by 0.1 eV, has peaks of 3.5 at 4.2 eV, 3.8 at 5.9 eV and 5.5 at 8.3 eV.", "The mean index rises by 0.1414 from 656 to 486 nm, for an Abbe number of 9.3, which doesn't count, since with phonons the crystal would absorb some of that light across its indirect gap.", "Sunlight (AM1.5G) offers 17.8 mA/cm² above the band gap of 1.87 eV, of which a film 500 nm thick on a mirror, with no reflection at its front, absorbs 3.2 by direct transitions. With only the radiative loss of a perfect absorber with that gap, a film's efficiency would be 4.4%. With so indirect a gap a real film also absorbs with a phonon's help, as silicon does, and could be far more efficient.", "The remaining notes are on the crystal's structure and ground state.", "The crystal's relaxation moved far from the starting structure.", "Its cell's c ends 16% longer than in the measured structure from which it began, which is beyond the usual error.", "Another structure of this formula, a measured one (COD 1539442) in space group Pbca, lies 18 meV per atom below the crystal.", "At its size, the gap in r²SCAN+rVV10 is typically 20 to 40% too narrow, by our tests, and can be under half the real one."]}, "run_times": {"this_property": ["HSE06 single point with band energies (3 atoms, 384 k-points, bands at 3 k-points): 6 s on 16 vCPUs (AMD EPYC).", "r²SCAN+rVV10 single point with independent-particle optics (3 atoms, 768 k-points, 26 bands, k·p interpolation between the k-points): 25 s on 4 vCPUs (Intel Xeon).", "r²SCAN+rVV10 single point with independent-particle optics (3 atoms, 768 k-points, 1 k-point for the optics, 6 empty bands): 11 s on 4 vCPUs (Intel Xeon).", "Together these used 4.0 vCPU-minutes."]}}